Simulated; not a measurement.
{"formula": "Cs3Cu2Br5", "space_group": "Pnma", "property": "effective masses", "method": {"name": "r²SCAN+rVV10 without spin–orbit coupling or phonons, as the bare bands' conductivity masses, averaged over each edge's carriers at 300 K", "program": "The DFT code and BoltzTraP2 26.3.1", "known_error": "We have no test on bands as narrow as its holes', whose masses depend strongly on the functional, and whose real carriers often hop as small polarons, while in our tests the electrons' masses of 12 semiconductors were 8% off HSE06's."}, "notes": ["A carrier's mass is the harmonic mean over directions.", "The distance to the next band is the least at one k-point, among the states within 0.1 eV of the edge.", "A density-of-states mass gives the effective density of states at 300 K, and can lie under the conductivity mass where a band isn't parabolic.", "Spin–orbit coupling splits a degenerate valence top, and can make the holes' density-of-states mass lighter.", "Values are capped at 50 mₑ. A heavier mass is only rough, and the interpolation's noise can make it far too light.", "Coordinates of k are in the reciprocal axes of the conventional cell.", "The remaining notes are on the crystal's structure and ground state.", "r²SCAN+rVV10 puts Cu's and Ag's filled d levels too high, so such a compound's gap is typically 1 to 2 eV too narrow, and can close."], "caution": "Some of these results are doubtful; see the notes after them.", "structure": {"cell": {"a": 9.516, "b": 10.893, "c": 13.347}, "sites": [["Cs", "4c", 0.0941, 0.25, 0.0505], ["Cs", "8d", 0.0464, 0.5111, 0.321], ["Cu", "4c", 0.207, 0.25, 0.4508], ["Cu", "4c", 0.2548, 0.25, 0.6316], ["Br", "4c", 0.1671, 0.25, 0.7948], ["Br", "4c", 0.2972, 0.25, 0.285], ["Br", "4c", 0.4628, 0.25, 0.0113], ["Br", "8d", 0.1926, 0.561, 0.0503]], "relaxed_in": "r²SCAN+rVV10", "starting_structure": "a measured one from the Crystallography Open Database"}, "values": {"electron_mass_mₑ": 0.37, "electron_masses_by_direction_mₑ": {"along b": 0.33, "along c": 0.37, "along a": 0.4}, "electron_density_of_states_mass_mₑ": 0.36, "effective_density_of_conduction_states_at_300_K_per_cm3": 5.4e+18, "conduction_bottom_at": "Γ", "distance_to_the_next_conduction_band_eV": 0.78, "hole_mass_mₑ": 45, "hole_masses_by_direction_mₑ": {"along b": 28, "along a": 47, "along c": "over 50"}, "hole_density_of_states_mass_mₑ": 17, "effective_density_of_valence_states_at_300_K_per_cm3": 1.8e+21, "valence_top_at": "zone-boundary point k = (0.5, 0, 0.5)", "distance_to_the_next_valence_band_eV": 0.0}, "ground_state": {"method": "r²SCAN+rVV10", "program": "dft", "energy_above_hull_meV_per_atom": 0, "magnetic_order": "none"}, "notes_on_the_results": {"notes": ["The valence band comes within 0.02 eV of its top at Γ too.", "Holes, whose edge lies at the zone-boundary point k = (0.5, 0, 0.5): 28.5 mₑ along b, 46.9 along a and 97 along c, with a harmonic mean of 45.0. Their band comes within 0.02 eV of that edge at Γ, where the gap counts as direct. Their density-of-states mass, with all bands and valleys, is 17.2 mₑ. Two bands meet at the edge, to within 5 meV.", "A check of the slopes at some points suggests that the interpolation makes the holes about 10% too heavy."]}, "run_times": {"this_property": ["r²SCAN+rVV10 single point with band energies, 5 runs (40 atoms, 8 k-points): from 25 s (bands at 16 k-points) to 3.1 min (bands at 320 k-points) on 16 vCPUs (AMD EPYC), summing to 8.7 min.", "BoltzTraP2, band interpolation and Boltzmann transport (40 atoms, 18 bands, 162 irreducible k-points): 3 s on 4 vCPUs (AMD EPYC).", "Together these used 2.3 vCPU-hours."]}}